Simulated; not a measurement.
{"formula": "Mg2GaSn3", "space_group": "P4/mmm", "property": "plasma frequency and Fermi velocity", "method": {"name": "r²SCAN", "program": "The DFT code and BoltzTraP2 26.3.1", "known_error": "In our tests on 28 metals, its plasma frequencies missed the measured ones by 13% in the median and were mostly too high, most of all in the magnets Fe and FeSn, at 1.7 and 2.6 times the measured."}, "notes": ["BoltzTraP2 interpolated the bands from 2268 irreducible k-points. The sums over the Fermi surface are at 300 K, without spin–orbit coupling. The plasma frequency is Drude's, unscreened. All electrons are taken to have one mean free path λ, which isn't calculated. Correlations that make electrons heavier are left out.", "The remaining notes are on the crystal's structure and ground state.", "r²SCAN puts grey tin, the reference for Sn, about 0.1 eV per atom too far below white tin, the metal (against the real difference in Mehl et al., arXiv:2010.07168). So a metal's formation energy can be about 0.1 eV too high for each Sn atom, as our fit to measured intermetallics also finds, with a wide scatter. That changes its energy above the hull only where elemental Sn is a competing phase."], "values": {"plasma_frequency_eV": 9.0, "rms_fermi_velocity_1e5_m_per_s": 13.0, "resistivity_times_mean_free_path_1e-16_ohm_m2": 8.22, "lowest_plasma_frequency_eV": 8.86, "highest_plasma_frequency_eV": 9.26, "resistivity_times_mean_free_path_along_best_axis_1e-16_ohm_m2": 8.11, "resistivity_times_mean_free_path_along_worst_axis_1e-16_ohm_m2": 8.28}, "structure": {"cell": {"a": 3.822, "c": 9.612}, "sites": [["Mg", "2g", 0, 0, 0.3252], ["Ga", "1a", 0, 0, 0], ["Sn", "1d", 0.5, 0.5, 0.5], ["Sn", "2h", 0.5, 0.5, 0.1599]], "relaxed_in": "r²SCAN", "starting_structure": "a calculated one from the Alexandria database"}, "ground_state": {"method": "r²SCAN", "program": "dft", "energy_above_hull_meV_per_atom": 178, "magnetic_order": "none"}, "notes_on_the_results": {"notes": ["The plasma frequency is 8.86 eV in the ab plane and 9.26 along c, with a root mean square of 9.00. On their own k-mesh, these sums have 0.43 states per eV and atom at the Fermi level.", "The resistivity times λ is 8.28 × 10⁻¹⁶ Ω m² in the ab plane and 8.11 along c, with a harmonic mean of 8.22."]}, "run_times": {"this_property": ["r²SCAN single point with band energies, 2 runs (6 atoms, 300 k-points): 12 s (bands at 72 k-points) and 13 s (bands at 147 k-points) on 4 vCPUs (Intel Xeon).", "r²SCAN single point with band energies, 7 runs (6 atoms, 300 k-points): from 9 s (bands at 320 k-points) to 49 s (bands at 2,268 k-points) on 16 vCPUs (Intel Xeon), summing to 2.0 min.", "BoltzTraP2, band interpolation and Boltzmann transport, 5 runs (6 atoms, 9 bands): from 14 s (72 irreducible k-points) to 59 s (2,268 irreducible k-points) on 4 vCPUs (AMD EPYC), summing to 2.3 min.", "Together these used 42 vCPU-minutes."]}}